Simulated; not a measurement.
{"formula": "Mn(AsF6)2", "space_group": "P-1", "property": "effective masses", "method": {"name": "r²SCAN+U+rVV10 without spin–orbit coupling or phonons, as the bare bands' conductivity masses, averaged over each edge's carriers at 300 K", "program": "The DFT code and BoltzTraP2 26.3.1"}, "notes": ["A carrier's mass is the harmonic mean over directions.", "The distance to the next band is the least at one k-point, among the states within 0.1 eV of the edge.", "The moments are held in their order, which a real crystal may have lost at 300 K. Another order, even of nearly the same energy, can halve or double a heavy mass.", "Values are capped at 50 mₑ. A heavier mass is only rough, and the interpolation's noise can make it far too light.", "These masses can depend strongly on the U, and with the same U two codes differed by a quarter in one of our tests. Real carriers in such a crystal may hop as small polarons, which are left out.", "The remaining notes are on the crystal's structure and ground state.", "In our tests on five chlorides and bromides, the gap in r²SCAN with a U was up to 1.5 eV too narrow. We have tested no fluoride, whose gap may be several eV too narrow.", "r²SCAN+U+rVV10 can choose the wrong magnetic order, or give one to a crystal that really has none."], "caution": "Some of these results are doubtful; see the notes after them.", "structure": {"cell": {"a": 4.878, "b": 5.328, "c": 8.355, "alpha": 74.46, "beta": 90.01, "gamma": 62.47}, "sites": [["Mn", "1a", 0, 0, 0], ["As", "2i", 0.2532, 0.5111, 0.7355], ["F", "2i", -0.0179, 0.7287, 0.5638], ["F", "2i", -0.0009, 0.7194, 0.8615], ["F", "2i", 0.0724, 0.2804, 0.7907], ["F", "2i", 0.4289, 0.7271, 0.714], ["F", "2i", 0.4888, 0.7264, 0.3593], ["F", "2i", 0.4906, 0.7249, 0.067]], "relaxed_in": "r²SCAN+U+rVV10 (U = 1.7 eV on Mn)", "starting_structure": "a guess, made by putting other elements into another crystal's structure, and relaxing or resizing it with learned potentials"}, "values": {"electron_mass_mₑ": 0.87, "electron_masses_by_direction_mₑ": {"at 11° from the normal to the ac plane": 0.78, "at 3° from a": 0.87, "at 7° from the normal to the ab plane": 0.97}, "electron_mass_within_layers_mₑ": 0.83, "electron_density_of_states_mass_mₑ": 0.85, "effective_density_of_conduction_states_at_300_K_per_cm3": 2e+19, "distance_to_the_next_conduction_band_of_its_spin_eV": 0.87, "hole_mass_mₑ": "over 50", "hole_masses_by_direction_mₑ": {"at 2° from a": 28, "at 8° from the normal to the ab plane": "over 50", "at 10° from the normal to the ac plane": "over 50"}, "hole_mass_within_layers_mₑ": "over 50", "hole_density_of_states_mass_mₑ": 22, "effective_density_of_valence_states_at_300_K_per_cm3": 2.5e+21, "distance_to_the_next_valence_band_of_its_spin_eV": 0.02}, "ground_state": {"method": "r²SCAN+U+rVV10", "program": "dft", "energy_above_hull_meV_per_atom": 0, "magnetic_order": "antiferromagnetic"}, "notes_on_the_results": {"notes": ["Holes: 28.2 mₑ at 2° from a, 310 at 8° from the normal to the ab plane and 1100 at 10° from the normal to the ac plane, with a harmonic mean of 76. Within the layers the mass runs from 28.2 mₑ along a to 1100 at 18° from the normal to the ac plane, with a harmonic mean of 55, or 36.1 with the heavier counted as 50. Their density-of-states mass, with all bands and valleys, is 21.7 mₑ. At the edge's own wavevector, the next band of its spin lies 0.08 eV lower. Among the states within 0.1 eV of the edge, that vertical distance falls to about 0.02 eV.", "The magnetic cell is twice as large as the crystal's primitive cell. That folds the bands, so the next band can be the same one, brought from another wavevector."], "on_the_method": {"known_error": "We have no test on magnets or on bands as narrow as its holes', whose masses depend strongly on the functional and the U, and whose real carriers often hop as small polarons."}}, "run_times": {"this_property": ["r²SCAN+U+rVV10 single point with band energies, 5 runs (30 atoms, 128 k-points, spin-polarised): from 50 s (bands at 71 k-points) to 99 s (bands at 320 k-points) on 16 vCPUs (AMD EPYC), summing to 6.0 min.", "BoltzTraP2, band interpolation and Boltzmann transport (30 atoms, 6 bands, 486 irreducible k-points): 7 s on 4 vCPUs (AMD EPYC).", "Together these used 97 vCPU-minutes."]}}